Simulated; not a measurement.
{"formula": "Ta3Au", "space_group": "Pm-3n", "property": "electric field gradients and quadrupole couplings", "method": {"name": "r²SCAN", "program": "dft", "known_error": "In our tests on 74 crystals, none a known magnet or with a U, 83 quadrupole couplings lay typically 10% from the measured ones, but small ones can be far off, and in four salts with nearly degenerate d orbitals Fe's Mössbauer splittings were mostly 1.6 to 3 times too large."}, "notes": ["The gradients are for atoms at rest. Vzz is the tensor's principal value of largest size. A coupling is the size of eQVzz/h, for the isotope's tabulated quadrupole moment Q (Stone, IAEA, INDC(NDS)-0833, 2021).", "Spin–orbit coupling is left out, which can move the gradients at and beside Ta and Au. In our tests it moved some heavy elements' by next to nothing, and Bi's in Bi₂Se₃ by over half.", "The gradients are those of the magnetic state, whose order, uneven filling of the orbitals or slight distortion can give a site a gradient or an asymmetry that the structure's symmetry forbids. Where it makes a site's atoms differ, the largest is given. An NQR line leaves out the hyperfine field of that order, which would split it."], "caution": "The crystal's structure or ground state is in some doubt; see the notes after the results.", "structure": {"cell": {"a": 5.21}, "sites": [["Ta", "6c", 0.25, 0, 0.5], ["Au", "2a", 0, 0, 0]], "relaxed_in": "r²SCAN", "starting_structure": "a measured one from the Crystallography Open Database"}, "values": {"sites": {"Ta": {"Vzz_1e21_V_per_m2": 5.37, "asymmetry": 0.0, "Vzz_axis": "along ⟨100⟩ (towards a neighbouring Ta)", "isotope": "181Ta", "quadrupole_coupling_size_MHz": 411, "highest_NQR_line_MHz": 88.1}, "Au": {"Vzz_1e21_V_per_m2": 0.0}}}, "ground_state": {"method": "r²SCAN", "program": "dft", "energy_above_hull_meV_per_atom": 54, "magnetic_order": "ferromagnetic", "kind_of_order_is_decided_in_this_method": false}, "notes_on_the_results": {"notes": ["By Löwdin's projections, Ta's d orbitals hold 4.17 electrons, and dxy + dx²−y² − (dxz + dyz)/2 − dz² is −0.28, with z along the axis of Vzz. These counts move charge from anions to cations, so they compare only between sites with like neighbours, and to about 0.03 electron. A positive imbalance makes Vzz more positive, but uneven p orbitals, which aren't counted, often outweigh it.", "The remaining notes are on the crystal's structure and ground state.", "The magnetic order is undecided, since the lowest states are too close to rank with confidence. DFT often gives a metal weak moments that the real one lacks, so this one's may not be real."]}, "run_times": {"this_property": ["r²SCAN single point with electric field gradients (8 atoms, 2,916 k-points, spin-polarised): 20 s on 16 vCPUs (AMD EPYC).", "r²SCAN single point with electric field gradients (8 atoms, 1,372 k-points, spin-polarised): 57 s on 4 vCPUs (AMD EPYC).", "r²SCAN single point (8 atoms, 686 k-points, spin-polarised): 98 s on 4 vCPUs (Intel Xeon).", "Together these used 16 vCPU-minutes."]}}